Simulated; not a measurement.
{"formula": "Li2Cu2TiS4", "space_group": "I-42m", "property": "Bader charges", "method": {"name": "r²SCAN, with Bader's analysis of the density", "program": "our DFT code", "known_error": "In our tests on over 100 crystals, our DFT code's and VASP's mean charges of an element differed by 0.01 e in the median, and by about 0.3 e at most, in perchlorates, where our DFT code's match a calculation with all the electrons."}, "notes": ["A Bader charge is not an oxidation state: in a salt it's usually smaller, and in an alloy it also counts how the atoms share the space.", "Our own script averages the atoms' charges, and gives any maximum of the density on a bond between two like atoms of a non-metal or metalloid to those atoms.", "The remaining notes are on the crystal's structure and ground state.", "r²SCAN puts Cu's and Ag's filled d levels too high, so such a compound's gap is typically 0.6 to 1.1 eV too narrow, and can close."], "structure": {"cell": {"a": 5.501, "c": 11.268}, "sites": [["Li", "4e", 0, 0, 0.2677], ["Cu", "4c", 0, 0.5, 0], ["Ti", "2a", 0, 0, 0], ["S", "8i", 0.2379, 0.2379, 0.1153]], "relaxed_in": "r²SCAN", "starting_structure": "a calculated one, made by putting other elements into a structure from the Materials Project or the Crystallography Open Database and relaxing it with the learned potential PET-OMat"}, "values": {"mean_charges_e": {"Li": 0.89, "Cu": 0.49, "Ti": 1.7, "S": -1.11}, "mean_basin_volumes_Å3": {"Li": 3.8, "Cu": 14.4, "Ti": 9.5, "S": 31.2}}, "ground_state": {"method": "r²SCAN", "program": "our DFT code", "energy_above_hull_meV_per_atom": 3, "magnetic_order": "none"}, "run_times": {"this_property": ["Our DFT code, r²SCAN single point with Bader charges (9 atoms, 245 k-points): 20 s on 4 vCPUs (Intel Xeon)."]}}